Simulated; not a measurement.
{"series": "Crystals of Zr with 2 ligands bound by 1 N, 2 ligands bound by 2 N", "what_changes": "the ligands, or the crystal's form", "about": "These values are gathered from the members' own records, and the series may have further members that aren't given here. A pair of members is compared in the methods that have both. The methods disagree on it if two put it in opposite orders, each by more than any stated margin, and it's otherwise too close to tell if one is within that margin. Signs are counted likewise. A percentage is null where the mean size is within the margin. Agreement between methods doesn't show that they're right.", "quantities": [{"quantity": "the static energy of sublimation, in kJ/mol", "methods_and_checks": ["Plane-wave PAW DFT in VASP 6.6.1, at 520 eV, without spin–orbit coupling. rev-vdW-DF2 relaxed the crystal, with its cell and in its starting symmetry unless a mode at Γ proved clearly unstable, and the free molecule. r²SCAN-D4, r²SCAN+rVV10 and, in all but the dearest crystals, PBE0-D4 are single points on those structures. The compound is taken to stay this crystal and to evaporate whole: melting, other crystal forms, the loss of a ligand and decomposition weren't calculated, so a value doesn't show that it can be sublimed. In a check against measurements, rev-vdW-DF2 met our marks for enthalpies and temperatures, but missed our mark for changes between like compounds. They're mostly halides, carbonyls, cyclopentadienyls and β-diketonates, with no amide or alkoxide. Some vibrations, single points and gases' shapes were redone after its first scores. On 69 measured crystals the enthalpy's mean error was 13% in rev-vdW-DF2, 13% in r²SCAN-D4, 19% in r²SCAN+rVV10 and 11% in PBE0-D4, with biases of +8%, +3%, +17% and +3%. Part of that is the measurements', as two of one compound differ by 13% on average, in the 39 that have several. In rev-vdW-DF2 the change between 92 like pairs was off by 14 kJ/mol (81% of its mean size), with the right sign in 40 of the 53 changes of 10 kJ/mol or more. On 29, the kelvins at which a measured pressure is reached were off by 8%, 12%, 8% and 12%, in that order of methods, and the pressures by a mean 1.0, 1.6, 1.0 and 1.7 powers of ten. For the 16 metal-organics, hypothetical packings included, log10 of the calculated pressure over the measured one averaged +1.2, +1.9, +0.1 and +2.4, and 9 M(acac)3's entropies of sublimation were 12 to 20% too high, which r²SCAN+rVV10's high enthalpies offset. Hypothetical packings were off by 24% in 25 enthalpies and 15% in 6 temperatures, in rev-vdW-DF2. The worst temperature, ZrBr4's, was off by -44%."], "members": [{"member": "Zr(C6H7N2)2(NMe2)2 (C6H7N2 is CN=c1cccc[n-]1; NMe2 is C[N-]C) in Fdd2, hypothetical, packed as its analogue in COD 2102398", "rev-vdW-DF2": 129.1, "r²SCAN-D4": 119.8, "r²SCAN+rVV10": 137.2, "PBE0-D4": 113.7}, {"member": "Zr(C7H13N2)2(NMe2)2 (C7H13N2 is CN=C(C)C=C(C)[N-]C; NMe2 is C[N-]C) in P2_1/c, COD 4312381", "rev-vdW-DF2": 136.8, "r²SCAN-D4": 121.5, "r²SCAN+rVV10": 143.9, "PBE0-D4": 110.5}, {"member": "Zr(C7H13N2)2(NEt2)2 (C7H13N2 is CN=C(C)C=C(C)[N-]C; NEt2 is CC[N-]CC) in P2_1/c, COD 4312382", "rev-vdW-DF2": 149.2, "r²SCAN-D4": 130.0, "r²SCAN+rVV10": 154.1, "PBE0-D4": 119.5}, {"member": "Zr(C14H25N2)2(NMe2)2 (C14H25N2 is CC(=NC1CCCCC1)[N-]C1CCCCC1; NMe2 is C[N-]C) in P2_1/c, COD 4069376", "rev-vdW-DF2": 182.8, "r²SCAN-D4": 155.2, "r²SCAN+rVV10": 188.1, "PBE0-D4": 143.2}, {"member": "Zr(C14H25N2)2(NEt2)2 (C14H25N2 is CC(=NC1CCCCC1)[N-]C1CCCCC1; NEt2 is CC[N-]CC) in P2_1/c, COD 4069377", "rev-vdW-DF2": 190.3, "r²SCAN-D4": 159.0, "r²SCAN+rVV10": 192.6}, {"member": "Zr(C15H28N3)2(NMe2)2 (C15H28N3 is CN(C)C(=NC1CCCCC1)[N-]C1CCCCC1; NMe2 is C[N-]C) in P2_1/c, COD 4067591", "rev-vdW-DF2": 192.2, "r²SCAN-D4": 164.3, "r²SCAN+rVV10": 199.4}], "agreement": {"margin": 2.0, "all methods": {"on_each_member's_sign": {"agree": 6, "disagree": 0}, "on_each_pair's_order": {"agree": 13, "disagree": 1, "too_close_to_tell": 1}}, "r²SCAN-D4 against rev-vdW-DF2": {"on_each_member's_sign": {"agree": 6, "disagree": 0}, "on_each_pair's_order": {"agree": 13, "disagree": 0, "too_close_to_tell": 2}, "mean_difference": -21.8, "mean_absolute_difference_as_percent_of_the_mean_size": 13.3, "mean_absolute_difference_in_changes_between_members_as_percent_of_their_mean_size": 30.7}, "r²SCAN+rVV10 against rev-vdW-DF2": {"on_each_member's_sign": {"agree": 6, "disagree": 0}, "on_each_pair's_order": {"agree": 14, "disagree": 0, "too_close_to_tell": 1}, "mean_difference": 5.82, "mean_absolute_difference_as_percent_of_the_mean_size": 3.6, "mean_absolute_difference_in_changes_between_members_as_percent_of_their_mean_size": 7.4}, "PBE0-D4 against rev-vdW-DF2": {"on_each_member's_sign": {"agree": 4, "disagree": 0}, "on_each_pair's_order": {"agree": 5, "disagree": 1}, "mean_difference": -27.8, "mean_absolute_difference_as_percent_of_the_mean_size": 18.6, "mean_absolute_difference_in_changes_between_members_as_percent_of_their_mean_size": 43.8}}}]}